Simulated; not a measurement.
{"formula": "CsNaTe", "space_group": "P4/nmm", "property": "point defect", "of": {"defect": "Sr on Cs's site"}, "method": {"name": "r²SCAN+rVV10 supercell at one k-point, searched from several starting structures in PBEsol, corrected for its size, and set against HSE06's band edges", "program": "VASP 6.6.1, with our DFT code for the band edges and the permittivity, and pydefect 0.10.1 for the correction"}, "notes": ["Charges from +1 to −1 were calculated, in a supercell of 48 atoms whose images lie 13.6 Å apart. There, at one mean-value k-point, away from Γ, VASP relaxed ten defect structures with PBEsol, and then, with r²SCAN+rVV10, the best at each charge that the defect held. A relaxation stops, often at its first step in the second functional, once it is predicted to gain under 4 meV more in the first or 8 meV in the second, and that gain is counted. One that runs out of steps may have up to 50 meV left. The size correction (after Kumagai and Oba) uses a static permittivity of 7.3 to 7.6 by axis.", "The remaining notes are on the crystal's structure and ground state.", "The gap in r²SCAN+rVV10 is typically 20 to 30% too narrow, by our tests.", "With spin–orbit coupling a gap in r²SCAN+rVV10 is usually too narrow, so it needn't be nearer the real one than the gap without."], "caution": "Some of these results are doubtful; see the notes after them.", "values": {"host_band_gap_eV": 2.9, "stable_charges": [1, 0], "transition_levels": [{"charges": "+1/0", "above_valence_band_eV": 2.84, "below_conduction_band_eV": 0.06, "kind": "shallow donor"}], "formation_energy_with_fermi_level_at_valence_band_top_eV": {"+1": -1.38, "0": 1.46}, "formation_energy_with_fermi_level_in_mid_gap_eV": 0.07, "growth_for_these_energies": {"favours_the_defect": "most", "chemical_potentials_from_elements_at_0_K_eV": {"Sr": -0.4, "Cs": -0.05}, "in_equilibrium_with": ["elemental Na", "solid SrTe from the Materials Project"]}}, "structure": {"origin_choice": 2, "cell": {"a": 5.278, "c": 8.508}, "sites": [["Cs", "2c", 0.25, 0.25, 0.3449], ["Na", "2a", 0.75, 0.25, 0], ["Te", "2c", 0.25, 0.25, 0.7998]], "relaxed_in": "r²SCAN+rVV10", "starting_structure": "a calculated one from the Materials Project"}, "ground_state": {"method": "r²SCAN+rVV10", "program": "our DFT code", "energy_above_hull_meV_per_atom": 0, "magnetic_order": "none"}, "notes_on_the_results": {"notes": ["Aligned by the mean electrostatic potential, HSE06's valence-band top lies 0.28 eV below r²SCAN+rVV10's, and its conduction-band bottom 0.02 eV above r²SCAN+rVV10's, whose gap is 2.59 eV with the supercell's settings. These values leave out spin–orbit coupling, which narrows the ground state's gap by 0.25 eV. Unless it is said below, a deep level stays put while those edges move, so its depth changes by that edge's shift.", "The level (+1/0) is shallow: no deeper state of its electron was found by a search that began in PBEsol, and a hydrogen-like model with a calculated band mass of 0.25 free-electron masses binds it by roughly 0.061 eV.", "At a charge of +1, it has 6 Te at 3.56 to 4.27 Å and 4 Na at 3.80 Å, where Cs had 6 Te at 3.87 to 4.64 Å, 4 Na at 3.95 Å and 4 Cs at 4.57 Å (of which 4 Cs are now 4.81 Å away), and lies 0.3 Å off the site.", "At a charge of −1 the extra electrons spread widely from each of the search's usual starting structures that settled in PBEsol, whose conduction band lies too low. So four distorted starting structures were relaxed again at a k-point where that band lies 0.47 eV higher. The lowest structure that kept those electrons localised gave no such state back at the usual k-point, with its atoms held. A DX centre isn't ruled out.", "With the Fermi level less than 1.38 eV above the valence-band top its energy is below zero, so it would form until it had pushed the Fermi level back.", "Only the nearest neighbours are listed, so longer bonds may be left out. HSE06 often makes so wide a gap too narrow, by a few tenths of an eV or, in the widest, by over 2 eV, so levels may lie further from one edge or both than is given, and one just inside the true gap may be missed. The edges' error also passes into the formation energies of charged states, and of those with a shallow or localised carrier.", "The remaining notes are on the crystal's structure and ground state.", "Learned potentials relaxed some other structures of this formula and put them higher, and DFT didn't calculate them, so one may still be lower."], "on_the_method": {"known_error": "Twenty donors' levels were 0.15 eV from measured ones on average, but the seven deeper than 0.1 eV were 0.4 off and the worst 1.4; formation energies were 0.5 eV off for Schottky and Frenkel pairs, nearly all in halides, and a like calculation of neutral oxygen vacancies was 0.8 eV off."}}, "run_times": {"this_property": ["Our DFT code, r²SCAN single point, 2 runs (6 atoms): 7 s (36 k-points) and 8 s (150 k-points) on 4 vCPUs (AMD EPYC).", "Our DFT code, r²SCAN single point with band energies, 2 runs (6 atoms, 36 k-points): 8 s (bands at 12 k-points) and 12 s (bands at 46 k-points) on 4 vCPUs (AMD EPYC).", "Our DFT code, HSE06 single point with band energies (6 atoms, 75 k-points, bands at 2 k-points): 43 s on 16 vCPUs (Intel Xeon).", "Our DFT code, r²SCAN single point with band energies (6 atoms, 72 k-points, bands at 4 k-points): 13 s on 4 vCPUs (Intel Xeon).", "Our DFT code, r²SCAN DFPT Γ-point phonons, permittivity and Born charges with their ground state (6 atoms, 64 k-points, further k-points of its own for the field's response): 15 s on 16 vCPUs (AMD EPYC).", "pydefect, finite-size charge corrections, 10 runs: 2 to 4 s each on 4 vCPUs (Intel Xeon), summing to 28 s.", "Its runs, timed or not, include those on the perfect crystal, and any on an element, but not those behind its hull of competing phases."]}}